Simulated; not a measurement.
{"formula": "C3H10CaCl2N2O4", "space_group": "P-1", "property": "spin–orbit splittings at the band edges", "method": {"name": "r²SCAN with spin–orbit coupling", "program": "dft", "known_error": "In our tests on 11 semiconductors with no atom heavier than tellurium, r²SCAN's split-off energies were typically 5% under the measured ones (in Carrier and Wei, arXiv:cond-mat/0403409), while its gaps are usually too narrow, and its spin splittings have had only one test against measurement (Sakano et al., arXiv:1205.3005)."}, "notes": ["The bands, and so the gap, were made self-consistent with spin–orbit coupling, with no atom moved.", "The crystal has an inversion, which with time reversal keeps every level twofold, so no band's spins are split.", "Coordinates of k are in the reciprocal axes of the conventional cell.", "The remaining notes are on the crystal's structure and ground state.", "The gap in r²SCAN+rVV10 is typically 20 to 30% too narrow, by our tests."], "structure": {"cell": {"a": 5.812, "b": 7.642, "c": 11.436, "alpha": 72.19, "beta": 80.92, "gamma": 87.77}, "sites": [["Ca", "1a", 0, 0, 0], ["Ca", "1h", 0.5, 0.5, 0.5], ["C", "2i", 0.0362, 0.7211, 0.704], ["C", "2i", 0.1356, 0.1944, 0.2161], ["C", "2i", 0.2123, 0.5848, 0.7602], ["O", "2i", 0.0971, 0.1792, 0.115], ["O", "2i", 0.1913, 0.6359, 0.3966], ["O", "2i", 0.3149, 0.1011, 0.8382], ["O", "2i", 0.3329, 0.5063, 0.6913], ["N", "2i", 0.2397, 0.5529, 0.8773], ["N", "2i", 0.3278, 0.1315, 0.2626], ["H", "2i", 0.0553, 0.3424, 0.3492], ["H", "2i", 0.0469, 0.696, 0.4189], ["H", "2i", 0.1372, 0.8361, 0.6348], ["H", "2i", 0.1489, 0.6245, 0.9302], ["H", "2i", 0.2102, 0.6626, 0.3064], ["H", "2i", 0.2907, 0.1531, 0.7517], ["H", "2i", 0.3483, 0.1348, 0.3484], ["H", "2i", 0.369, 0.4677, 0.9095], ["H", "2i", 0.4476, 0.0646, 0.2172], ["H", "2i", 0.4373, 0.1766, 0.8496], ["Cl", "2i", 0.2681, 0.7126, 0.1096], ["Cl", "2i", 0.2835, 0.1664, 0.5562]], "relaxed_in": "r²SCAN+rVV10", "starting_structure": "a measured one from the Crystallography Open Database"}, "values": {"r²SCAN_gap_without_the_coupling_eV": 5.56, "r²SCAN_gap_with_the_coupling_eV": 5.55, "valence_top_at": "Γ", "conduction_bottom_at": "zone-boundary point k = (0.5, −0.5, 0)", "valence_spin_splitting_meV": 0, "valence_spin_splitting_coefficient_α_eV_Å": 0, "conduction_spin_splitting_meV": 0, "conduction_spin_splitting_coefficient_α_eV_Å": 0}, "ground_state": {"method": "r²SCAN+rVV10", "program": "dft", "energy_above_hull_meV_per_atom": 90, "magnetic_order": "none"}, "notes_on_the_results": {"notes": ["Without the coupling, neither edge is a threefold level that lies clear of the other bands, so no split-off energy is given.", "The remaining notes are on the crystal's structure and ground state.", "Its volume ends 6% smaller than in the measured structure from which it began. The calculation leaves out thermal and zero-point expansion."]}, "run_times": {"this_property": ["r²SCAN single point, 2 runs (44 atoms): 9 s (24 k-points) and 18 s (90 k-points) on 16 vCPUs (AMD EPYC).", "r²SCAN single point with band energies, 3 runs (44 atoms, 24 k-points): from 11 s (bands at 15 k-points) to 30 s (bands at 109 k-points) on 16 vCPUs (AMD EPYC), summing to 61 s.", "r²SCAN+SOC single point with band energies (44 atoms, 24 k-points, with a search for the band edges over many further k-points): 35 s on 16 vCPUs (AMD EPYC).", "Together these used 33 vCPU-minutes."]}}